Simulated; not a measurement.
{"fragment": "MoF6", "formula": "MoF6", "covered_by": "Mo*, 24 in the cell, or 17.7 a nm²", "face": "Mo₃Si(110)", "about": "Part of a network of reactions for the thermal atomic layer deposition of Mo3Si on itself. The slab was cut from the crystal at rev-vdW-DF2's lattice (a = 4.891 Å), and is 6.7 Å thick, with its lowest 44% of atoms held and Si outermost. In rev-vdW-DF2 it had the lowest surface energy of 15 endings of 5 low-index faces that aren't polar, each in its smallest cell, at chemical potentials midway between those of the film's equilibria with its two neighbouring solids. In rev-vdW-DF2's tests of this slab with Cl, CO and an adatom, a finer k-mesh than the energies' moved an energy of adsorption by up to 0.008 eV (0.5%), a wider cell (where the site was the same) by 0.005 eV (0.3%), and more held layers by 0.05 eV (3.1%), where the percentages are of those energies' mean size.", "method": "Plane-wave PAW DFT in our DFT code. rev-vdW-DF2 made the structures and vibrations, from starts that learned potentials proposed, and r²SCAN+rVV10, optB88-vdW and RPBE are single points on those structures. optB88-vdW is close kin to rev-vdW-DF2, so their agreement shows little. RPBE has no dispersion, so it binds large fragments too weakly, to the slab and to each other. A star marks what is adsorbed. Energies are electronic, with no zero-point energy unless they say so. PET-MAD ran with D3 dispersion. The slab is Mo48Si24, with its lowest 32 atoms held, in a cell of 1.35 nm² by 27.5 Å, with a dipole correction. Its k-mesh is 2×2 shifted for structures and 3×3 shifted for energies, which are extrapolated from a Gaussian smearing of 0.2 eV. Each energy had a search for lower electronic states. rev-vdW-DF2's also tested for a magnet, and the other methods have spin only where it found one. In a bond or a structure the slab's atoms are marked (s) and the layer's (l), and z is from the slab's highest atom under the layer alone. Atoms count as bonded within 1.22 times the sum of their covalent radii plus 0.1 Å, and hollows of different stacking aren't told apart. Wavenumbers are with the slab held still, so by the reduced mass the stretch of a bond to one of its atoms is too low, by up to about half where that atom is much the lighter. The layer is held still too, so the stretch of a heavy atom's bond to one of its light atoms can be several times too low. The layer serves as the surface. Its atoms stay near their places in the lowest arrangement found in which all touch the slab, and none of the slab's moves by over about 1.8 Å. Each energy is taken against that layer alone. Whatever the equation names is added to the whole layer. Whether such a layer would form, or last at a process's temperature, isn't tested here.", "the_layer_alone_in_rev-vdW-DF2": {"copies_by_their_bonds": {"Mo to 3 Mo and 3 Si": 8, "Mo to 2 Mo and 2 Si": 8, "Mo to 1 Si": 8}, "contacts_of_bonding_length_between_copies": {"Mo–Mo": 80}}, "known_errors": ["Against 9 binding energies of H, O and small molecules on Ru, Rh and Ir, derived from measurements, the mean absolute error was 0.33 eV (29% of the mean size) in rev-vdW-DF2, 0.49 (43%) in r²SCAN+rVV10, 0.33 (29%) in optB88-vdW and 0.29 (25%) in RPBE. In rev-vdW-DF2, all of them were too strong. RPBE's error is mostly that of NH₃ and two alkanes, which it binds too weakly or not at all. In rev-vdW-DF2, 7 differences between them of over 0.2 eV (0.61 on average) were 25% off, and 100% had the right sign. So rev-vdW-DF2 missed our pass mark (0.2 eV and 25%, with differences under 50% off and 85% right in sign). Trends between faces are barely tested. No measured case had a halogen, a precursor or a large ligand, or was on Mo or a compound.", "In all 26 whole reactions that were checked against tabulated enthalpies (of metal halides, carbonyls and RuO₄), all four methods put the way from the gaseous precursor to the film too far uphill, by a mean 1.6 to 1.9 eV a molecule (47% to 57% of the mean size). Their spread doesn't show this error, and how it's shared among the steps is unknown.", "That check is of clean faces. Among spectators only two values were checked, water's binding among O on Ru and CO's barrier to burning among O on Rh (with 0.44 of a layer, against the measured 0.5), and the mean absolute error was 0.18 eV (20% of the mean size) in rev-vdW-DF2, 0.33 (37%) in r²SCAN+rVV10, 0.18 (21%) in optB88-vdW and 0.27 (30%) in RPBE. These are too few for a pass.", "A lower arrangement may exist. A fragment that is no step's reactant has seldom had such a start.", "Of 161 random states and tops on covered faces, a search twice as long from another seed found one lower by over 0.1 eV for 29 (18%), by 1.12 eV at most, and only a higher one for 25. It found one for 1 of the 2 that had none.", "In 14 random cases with no spin in the narrower cells, VASP's r²SCAN+rVV10 gave the saddles' heights over their two ends within 0.008 eV of this program's on average (1.0% of their mean size), and 0.04 eV at worst."], "search": "The learned potential PET-MAD relaxed 112 starts, and then 96 changes to the lowest. The starts brought the free molecule down onto the layer, and as that could bond its centre to the surface, 72 more were docked. Another learned potential relaxed the lowest again, with more starts. DFT relaxed 2 of the proposed structures.", "reaction": "MoF6(g) → MoF6*", "its_energy_eV": {"covered": {"rev-vdW-DF2": -5.56, "r²SCAN+rVV10": -6.48, "optB88-vdW": -5.68, "RPBE": -4.06, "range": "2.42 eV, 44% of their mean size (0.92 eV without RPBE)", "signs": "agree"}, "clean": {"rev-vdW-DF2": -1.98, "r²SCAN+rVV10": -2.59, "optB88-vdW": -2.22, "RPBE": -1.26}}, "rise_from_the_clean_face_eV": {"rev-vdW-DF2": -3.58, "r²SCAN+rVV10": -3.9, "optB88-vdW": -3.46, "RPBE": -2.8, "range": "1.10 eV, 32% of their mean size (0.44 eV without RPBE)", "signs": "agree"}, "in_rev-vdW-DF2": {"bonded": "Mo to 6 Mo; F to 1 Mo (×5)", "bonded_on_the_clean_face": "F to 1 Si (×2); F to 1 Mo", "bonds_to_the_slab_Å": {"Mo1–Mo(l)": [2.97, 2.97, 2.97, 2.98, 3.16, 3.38], "F2–Mo(l)": [1.99], "F4–Mo(l)": [2.02], "F5–Mo(l)": [2.02], "F6–Mo(l)": [2.18], "F7–Mo(l)": [2.18]}, "own_bonds_Å": {"Mo1–F2": 2.28, "Mo1–F3": 1.92, "Mo1–F4": 2.09, "Mo1–F5": 2.1, "Mo1–F6": 2.07, "Mo1–F7": 2.07}, "bader_charge_e": -2.08, "bader_charges_e": {"Mo1": 1.79, "F2": -0.67, "F3": -0.59, "F4": -0.64, "F5": -0.64, "F6": -0.67, "F7": -0.67}, "work_function_eV": {"the_layer_alone": 4.19, "with_it": 5.25}, "wavenumbers_cm-1": "65 69 96 104 159 165 183 199 228 254 293 309 310 337 356 379 410 438 464 472 592", "structure_Å": "Mo1 0.00 0.00 3.98; F2 -1.29 -1.83 4.39; F3 0.21 0.30 5.86; F4 1.15 -1.67 4.48; F5 -1.96 0.52 4.48; F6 -0.01 2.06 3.87; F7 1.95 0.69 3.87; Mo(l) 1.53 -2.11 2.55; Mo(l) -0.19 1.91 1.71; Mo(l) -1.78 -2.52 2.58; Mo(l) -2.50 0.74 2.55; Mo(l) -0.68 -0.97 1.05; Mo(l) 1.86 0.46 1.71"}, "notes": ["MoF6* is bound differently on the clean face (F to 1 Si (×2); F to 1 Mo), so the two faces' values are of unlike states."], "doubts": ["Some of these results are doubtful; see the notes after them."], "notes_on_the_results": {"doubts": ["On PET-MAD 27 of 112 starts of MoF6* broke up, so it may split as it lands. Its state is only the lowest that stayed whole."]}, "run_times": ["a search for a fragment's layers with the learned potential PET-MAD (100 atoms): 3,486 s on 16 vCPUs (AMD EPYC).", "anneals by molecular dynamics, and relaxations with a learned potential, and not DFT (96 atoms): 92 s on one shared H100.", "relaxations with a learned potential, and not DFT, 2 runs (96 to 103 atoms): 1 to 22 s each on one shared H100.", "rev-vdW-DF2 relaxation of a slab in our DFT code, 6 runs (96 to 103 atoms): 214 to 838 s each on 16 vCPUs (AMD EPYC, Intel Xeon).", "rev-vdW-DF2 single point on a slab in our DFT code, with a search for lower electronic states, 4 runs (96 to 103 atoms): 47 to 647 s each on 16 vCPUs (AMD EPYC, Intel Xeon).", "a search for a fragment's poses with the learned potential PET-MAD (103 atoms): 1,667 s on 16 vCPUs (AMD EPYC).", "r²SCAN+rVV10 single point on a slab in our DFT code, with a search for lower electronic states, 2 runs (96 to 103 atoms): 282 to 383 s each on 16 vCPUs (AMD EPYC, Intel Xeon).", "optB88-vdW single point on a slab in our DFT code, with a search for lower electronic states, 2 runs (96 to 103 atoms): 114 to 116 s each on 16 vCPUs (Intel Xeon).", "RPBE single point on a slab in our DFT code, with a search for lower electronic states, 2 runs (96 to 103 atoms): 61 to 105 s each on 16 vCPUs (AMD EPYC, Intel Xeon).", "rev-vdW-DF2 force constants of an adsorbate by finite differences in our DFT code, 2 runs (103 atoms): 396 to 705 s each on 16 vCPUs (AMD EPYC, Intel Xeon)."]}